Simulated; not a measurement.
{"formula": "GaSnSbO6", "space_group": "P-31c", "property": "refractive index and optical absorption", "method": {"name": "r²SCAN by independent particles, moved to HSE06's gap, without excitons, local fields, phonons or spin–orbit coupling", "program": "dft", "known_error": "In our tests on 54 crystals with direct gaps over 1.2 eV, it missed the refractive index measured below the gap by 3% on average, while Abbe numbers were about a quarter too high, and absorption near the edge was often only half the measured."}, "notes": ["If p, d or f levels of Sb form a band edge, spin–orbit coupling mixes them, which can shrink the spread between polarisations.", "The onsets share the error of HSE06's gap. In our tests on 31 oxides and halides of Zn, Cd, Ga, In, Ge, Sn or Sb, HSE06's gap was nearly always narrower than the measured one, by 0.55 eV on average.", "The remaining notes are on the crystal's structure and ground state.", "The gap of an oxide of Zn, Cd, In or tetravalent Sn in r²SCAN is often half the real one."], "values": {"refractive_index_at_long_wavelengths": 1.96, "electronic_permittivity": 3.86, "refractive_index_at_589_nm": 2.01, "refractive_index_at_589_nm_by_polarisation": {"across c": 2.02, "along c": 1.98}, "birefringence_at_long_wavelengths": 0.054, "birefringence_at_589_nm": 0.046, "abbe_number": 27, "onset_of_direct_absorption_at_1_per_μm_eV": 3.11, "onset_above_band_gap_eV": 0.11, "onset_of_direct_absorption_at_10_per_μm_eV": 5.58, "direct_absorption_at_589_nm_per_μm": 0, "efficiency_of_an_ideal_solar_cell_0.5_μm_thick_by_direct_absorption_percent": 3.3}, "structure": {"cell": {"a": 5.071, "c": 8.902}, "sites": [["Ga", "2c", "1/3", "2/3", 0.25], ["Sn", "2b", 0, 0, 0], ["Sb", "2d", "2/3", "1/3", 0.25], ["O", "12i", 0.0008, 0.3435, 0.1304]], "relaxed_in": "r²SCAN", "starting_structure": "a calculated one from the Alexandria database"}, "ground_state": {"method": "r²SCAN", "program": "dft", "energy_above_hull_meV_per_atom": 50, "magnetic_order": "none"}, "notes_on_the_results": {"notes": ["Every transition is moved up by 1.05 eV, which makes the least direct gap 3.01 eV, as in HSE06. That is also its band gap, to within 0.02 eV.", "The transition across r²SCAN's least direct gap, at Γ, is allowed: its Kane energy 2|p|²/m is 1.54 eV, as a mean over polarisations (0.00 across c and 4.6 along c).", "Some polarisation reaches 1 per μm at 3.02 eV, and at 3.57 eV all of them do, a spread of 0.55 eV. By axis, it is first reached at 3.57 eV across c and 3.02 eV along c.", "Up to 10 eV, the mean ε₂, smoothed, has peaks of 2.6 at 7.7 eV and 3.0 at 9.0 eV.", "Sunlight (AM1.5G) offers 1.9 mA/cm² above the band gap of 3.00 eV, of which a film 500 nm thick on a mirror, with no reflection at its front, absorbs 1.3. With only the radiative loss of a perfect absorber with that gap, a film's efficiency would be 3.3%."]}, "run_times": {"this_property": ["HSE06 single point with band energies (18 atoms, 48 k-points, bands at 4 k-points): 21 s on 16 vCPUs (AMD EPYC).", "r²SCAN single point with independent-particle optics, 2 runs (18 atoms, 144 k-points): 22 s (1 k-point for the optics, 25 empty bands) and 8.5 min (47 empty bands) on 4 vCPUs (AMD EPYC).", "Together these used 41 vCPU-minutes."]}}